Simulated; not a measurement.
{"material": "amorphous SiO₂/largely crystalline HfO₂ with an oxide layer of W", "family": "dipole layers between amorphous silica and largely crystalline hafnia", "design": {"dopant": "W", "codopant": null, "share": 50}, "added_cations_1e14_per_cm2": {"W": 7.26}, "method": "Learned potentials made this structure. NEP89 quenched the two films, and PET-MAD relaxed them, and then, with every mass set to 25 u, melted the middle of the stack at 5000 K, held it at 3200 K for 4.5 ps, cooled it to 1400 K in 9 ps and then to 100 K, and relaxed it. r²SCAN at 500 eV (PAW, Γ point, dipole correction) then relaxed it for up to 12 steps, towards 0.12 eV/Å. Atoms tagged 0 stayed where the potentials put them, and those tagged 2 moved as one body. The undoped stacks' and crystalline oxides' values were calculated beforehand in the DFT code, with the same PAW files. A threshold shift is the vacuum step of a blank, which is the same stack with a layer of HfO₂, less this stack's.", "check_against_measurements": "This method missed its check: for six elements, differences between mean shifts were 0.32 V off, where 0.25 was allowed and predicting no change gives 0.44. That supports a large change's direction, and not its size. The other quantities are unchecked. No measured shift was compared for W.", "limits": "There is no silicon channel, gate metal or fixed charge, and the layer was put at the interface by hand. The potentials have no explicit long-range electrostatics. PET-MAD's energies favour large dipoles more than r²SCAN's do, so it probably exaggerates differences between layers. The slab's free faces can set its gap. The melt's height is fixed by an assumed volume for each oxide, which the added thickness mostly repeats.", "note": "This is one small glass. Its step scatters from glass to glass by 0.6 to 1.2 V, depending on the layer, so only the mean of many is a prediction. A state's shares are as the DFT code divides it among the atoms, and another division would give other shares.", "zero_of_the_shifts": "The blank only adds HfO₂ to HfO₂, which should shift nothing, yet its vacuum step lies 0.26 ± 0.05 V from that of the stack with no layer, for an unknown cause. So the zero of these shifts is unsure by about that much, and those from the blank were mostly more negative than the measured ones. This layer's mean shift is negative from the blank and positive from the stack with no layer, so the calculation doesn't show which way it moves a threshold.", "threshold_shift_of_all_cells_V": {"mean": -0.239, "standard_error": 0.08, "cells": 127, "mean_from_the_stack_with_no_layer": 0.022}, "r2SCAN": {"vacuum_step_hafnia_less_silica_eV": -3.533, "slab_gap_eV": 0.755, "highest_filled_state_shares": {"Si": 0.04, "O": 0.96, "Hf": 0.0, "W": 0.0}, "lowest_empty_state_shares": {"Si": 0.0, "O": 0.37, "Hf": 0.03, "W": 0.6}, "threshold_shift_V": 2.14, "largest_force_left_eV_per_angstrom": 1.456, "dopants": {"W": {"effective_coordination_number": 4.06, "oxygen_bond_angstrom": 1.796, "share_of_its_oxygens_on_Si": 0.03, "share_of_its_oxygens_on_Hf": 0.68}}, "Si_O_Si_bridges": 48, "oxygens_on_one_Si": 1, "O_O_bonds": 0}, "structure_from_the_learned_potentials": {"cell_angstrom": [10.5, 10.5, 31.0], "elements": "Si O O O O O O O O O Si Si O Si O O O O O Si O O Si Si Si O O Si O O O O O Si Si Si Si O O O Si O Si O O Si O Si O O O O O O O Si Si O O Si O Si Si O O Si O O O O O Si Hf Hf O Hf Hf O O O Hf O Hf O O O O O O O O O O O Hf Hf O O O O O O O O O O O Hf O O O Hf O Hf Hf O Hf O O Hf O Hf Hf O O Hf O O Hf O O Hf Hf O Hf O O O Hf O Hf O O Hf O O W W O O O W W W O O O O O O O O O O O W O W O O W O O O O O", "tags": "01001000000011111010000110011010001111010101011010101011001001100001111011121212221222222221112211222112122112121211121212221112211121211112122111111111111111111111111111111111", "positions_angstrom": [[1.001, 0.464, 6.323], [0.826, 9.443, 10.107], [0.733, 9.462, 5.696], [10.414, 1.648, 5.982], [0.782, 7.894, 12.115], [9.079, 9.995, 8.66], [3.467, 5.588, 7.535], [7.79, 6.24, 5.335], [2.524, 7.428, 5.71], [0.857, 7.606, 7.648], [3.625, 1.691, 6.787], [9.263, 5.832, 5.918], [7.41, 1.937, 15.026], [4.269, 9.826, 11.74], [6.384, 2.635, 12.167], [7.318, 6.862, 18.786], [7.266, 6.848, 11.81], [1.061, 4.887, 7.884], [2.751, 9.457, 12.094], [0.24, 6.236, 8.278], [2.949, 3.075, 7.273], [9.174, 3.035, 8.014], [0.988, 7.881, 6.045], [8.33, 5.878, 12.483], [2.414, 3.898, 11.302], [4.939, 6.402, 5.387], [7.831, 2.153, 5.957], [0.058, 1.722, 11.602], [0.351, 6.472, 9.852], [4.55, 7.909, 7.467], [4.871, 1.994, 10.078], [6.599, 3.22, 8.014], [0.977, 0.293, 7.929], [2.572, 4.368, 8.148], [7.851, 3.166, 11.52], [0.032, 0.015, 9.186], [0.669, 6.416, 11.439], [7.417, 9.07, 10.521], [10.41, 6.859, 5.325], [5.31, 8.618, 12.115], [3.802, 6.824, 6.502], [7.78, 2.194, 10.122], [9.294, 2.764, 6.391], [8.014, 4.482, 10.208], [5.089, 1.95, 6.119], [6.376, 7.946, 11.077], [2.728, 4.037, 9.707], [7.906, 3.385, 8.992], [1.284, 2.801, 11.688], [3.947, 0.714, 8.02], [4.573, 0.784, 12.392], [9.305, 6.053, 7.542], [10.418, 1.373, 10.028], [6.349, 5.993, 7.497], [1.912, 5.401, 11.743], [4.922, 2.231, 11.686], [7.565, 9.588, 8.991], [6.233, 4.165, 5.56], [6.581, 9.839, 15.088], [6.339, 5.727, 5.89], [6.504, 0.295, 8.765], [4.992, 0.631, 9.226], [1.188, 9.419, 11.688], [2.498, 0.951, 5.875], [7.126, 8.416, 7.972], [6.422, 2.822, 6.428], [9.533, 4.225, 5.665], [9.852, 5.772, 12.059], [5.659, 7.231, 9.798], [3.793, 3.379, 12.0], [4.437, 9.914, 10.131], [5.906, 7.376, 8.202], [1.596, 3.425, 21.481], [8.66, 9.837, 21.42], [4.228, 8.736, 16.83], [8.664, 6.953, 25.246], [5.1, 8.269, 21.455], [1.66, 8.207, 23.662], [10.471, 6.631, 22.273], [1.663, 0.233, 23.856], [3.413, 9.619, 24.146], [5.163, 8.207, 23.664], [8.588, 3.177, 21.308], [10.416, 5.803, 25.67], [3.413, 2.996, 25.617], [8.663, 5.481, 23.86], [10.413, 8.243, 25.618], [5.161, 2.957, 23.66], [6.909, 2.995, 25.616], [6.912, 8.246, 25.621], [3.414, 0.556, 25.67], [9.318, 10.25, 15.988], [2.132, 1.68, 21.002], [8.427, 5.053, 20.332], [3.413, 4.368, 24.145], [10.413, 9.618, 24.148], [1.553, 8.13, 20.577], [0.069, 9.953, 21.999], [10.414, 2.995, 25.615], [6.912, 0.556, 25.675], [1.663, 2.958, 23.66], [3.039, 7.038, 14.805], [8.165, 1.239, 21.127], [3.414, 5.806, 25.673], [3.426, 3.971, 22.065], [8.662, 8.208, 23.664], [5.165, 0.232, 23.856], [5.574, 7.937, 18.118], [0.735, 4.391, 17.375], [5.162, 5.482, 23.857], [4.275, 7.372, 19.708], [6.912, 9.618, 24.15], [1.881, 5.391, 20.509], [1.664, 6.953, 25.244], [5.235, 3.213, 21.511], [10.29, 4.018, 22.125], [0.585, 10.435, 17.282], [8.662, 0.231, 23.861], [4.584, 1.188, 18.481], [5.164, 1.703, 25.244], [6.557, 6.878, 21.664], [8.663, 1.704, 25.245], [5.162, 6.953, 25.246], [6.911, 5.806, 25.67], [3.49, 9.587, 21.931], [1.828, 10.254, 20.982], [6.967, 2.94, 19.815], [10.414, 0.556, 25.671], [1.664, 1.705, 25.244], [5.768, 9.344, 19.645], [8.938, 7.942, 20.484], [6.491, 0.816, 19.597], [6.912, 4.369, 24.145], [8.52, 6.742, 13.958], [10.414, 4.369, 24.145], [6.822, 9.498, 22.061], [6.974, 4.105, 22.132], [7.82, 4.406, 12.728], [8.415, 6.405, 21.749], [1.666, 5.483, 23.854], [6.727, 4.784, 18.887], [3.409, 8.246, 25.616], [8.662, 2.957, 23.662], [3.532, 5.607, 18.968], [9.216, 2.394, 12.18], [10.26, 8.65, 18.069], [7.618, 0.331, 16.003], [2.745, 7.857, 16.258], [5.306, 4.344, 14.489], [0.466, 0.266, 12.319], [2.39, 6.673, 17.581], [7.899, 6.401, 15.604], [3.719, 2.12, 17.285], [1.709, 6.844, 21.73], [4.684, 2.081, 15.738], [5.219, 1.372, 21.013], [8.997, 6.934, 16.883], [8.391, 10.034, 19.402], [3.444, 6.888, 22.192], [3.228, 3.669, 18.056], [5.949, 3.63, 17.272], [2.244, 1.238, 16.86], [5.158, 5.934, 17.852], [7.712, 4.606, 15.6], [10.422, 3.07, 19.884], [10.079, 3.376, 18.111], [8.498, 4.145, 17.906], [8.613, 8.297, 18.578], [6.375, 7.156, 15.915], [7.365, 8.992, 17.431], [6.221, 3.343, 15.502], [1.366, 10.394, 19.07], [4.992, 4.59, 20.009], [10.094, 1.762, 17.338], [1.504, 9.145, 16.007], [7.004, 1.005, 17.577]]}, "structure_after_r2SCAN": {"cell_angstrom": [10.5, 10.5, 31.0], "elements": "Si O O O O O O O O O Si Si O Si O O O O O Si O O Si Si Si O O Si O O O O O Si Si Si Si O O O Si O Si O O Si O Si O O O O O O O Si Si O O Si O Si Si O O Si O O O O O Si Hf Hf O Hf Hf O O O Hf O Hf O O O O O O O O O O O Hf Hf O O O O O O O O O O O Hf O O O Hf O Hf Hf O Hf O O Hf O Hf Hf O O Hf O O Hf O O Hf Hf O Hf O O O Hf O Hf O O Hf O O W W O O O W W W O O O O O O O O O O O W O W O O W O O O O O", "tags": "01001000000011111010000110011010001111010101011010101011001001100001111011121212221222222221112211222112122112121211121212221112211121211112122111111111111111111111111111111111", "positions_angstrom": [[1.001, 0.464, 6.323], [0.828, 9.44, 10.095], [0.733, 9.462, 5.696], [10.414, 1.648, 5.982], [0.794, 7.895, 12.106], [9.079, 9.995, 8.66], [3.467, 5.588, 7.535], [7.79, 6.24, 5.335], [2.524, 7.428, 5.71], [0.857, 7.606, 7.648], [3.625, 1.691, 6.787], [9.263, 5.832, 5.918], [7.109, 0.56, 15.086], [4.264, 9.839, 11.728], [6.402, 2.547, 12.184], [6.843, 5.283, 19.023], [7.248, 6.914, 11.99], [1.061, 4.887, 7.884], [2.749, 9.455, 12.08], [0.24, 6.236, 8.278], [2.949, 3.075, 7.273], [9.174, 3.035, 8.014], [0.988, 7.881, 6.045], [8.254, 5.845, 12.601], [2.405, 3.898, 11.298], [4.939, 6.402, 5.387], [7.831, 2.153, 5.957], [0.072, 1.71, 11.594], [0.234, 6.434, 9.882], [4.55, 7.909, 7.467], [4.866, 1.988, 10.088], [6.599, 3.22, 8.014], [0.977, 0.293, 7.929], [2.572, 4.368, 8.148], [7.85, 3.121, 11.487], [0.029, 0.013, 9.174], [0.598, 6.41, 11.46], [7.44, 9.047, 10.522], [10.41, 6.859, 5.325], [5.321, 8.657, 12.125], [3.802, 6.824, 6.502], [7.785, 2.168, 10.102], [9.294, 2.764, 6.391], [8.012, 4.455, 10.243], [5.089, 1.95, 6.119], [6.389, 7.95, 11.102], [2.715, 4.038, 9.712], [7.906, 3.385, 8.992], [1.318, 2.761, 11.707], [3.947, 0.714, 8.02], [4.531, 0.799, 12.407], [9.305, 6.053, 7.542], [10.432, 1.368, 10.028], [6.349, 5.993, 7.497], [1.828, 5.372, 11.753], [4.909, 2.241, 11.685], [7.565, 9.588, 8.991], [6.233, 4.165, 5.56], [6.163, 8.437, 15.42], [6.339, 5.727, 5.89], [6.504, 0.295, 8.765], [4.995, 0.635, 9.216], [1.188, 9.413, 11.667], [2.498, 0.951, 5.875], [7.126, 8.416, 7.972], [6.422, 2.822, 6.428], [9.533, 4.225, 5.665], [9.797, 5.899, 12.255], [5.706, 7.207, 9.821], [3.813, 3.427, 11.989], [4.442, 9.92, 10.13], [5.906, 7.376, 8.202], [1.012, 1.814, 21.8], [8.066, 8.268, 21.72], [3.79, 7.179, 17.088], [8.078, 5.336, 25.532], [4.531, 6.653, 21.709], [1.074, 6.59, 23.947], [9.929, 5.046, 22.538], [1.077, -1.385, 24.142], [2.826, 8.002, 24.431], [4.576, 6.59, 23.949], [7.996, 1.564, 21.592], [9.83, 4.186, 25.955], [2.826, 1.379, 25.902], [8.077, 3.863, 24.145], [9.827, 6.626, 25.904], [4.575, 1.339, 23.946], [6.323, 1.378, 25.901], [6.326, 6.628, 25.907], [2.828, -1.061, 25.956], [8.928, 8.864, 16.257], [1.542, 0.079, 21.313], [7.883, 3.47, 20.619], [2.827, 2.751, 24.431], [9.827, 8.001, 24.433], [1.015, 6.519, 20.79], [-0.501, 8.366, 22.261], [9.827, 1.377, 25.9], [6.326, -1.062, 25.96], [1.077, 1.34, 23.946], [2.685, 5.564, 14.951], [7.541, -0.35, 21.489], [2.827, 4.188, 25.958], [2.845, 2.38, 22.349], [8.076, 6.59, 23.949], [4.579, -1.386, 24.141], [5.051, 6.357, 18.435], [0.569, 2.953, 18.264], [4.576, 3.865, 24.142], [3.731, 5.703, 19.975], [6.326, 8.001, 24.435], [1.348, 3.769, 20.799], [1.078, 5.335, 25.529], [4.632, 1.66, 21.752], [9.703, 2.431, 22.415], [0.193, 8.948, 17.472], [8.076, -1.386, 24.146], [4.247, -0.458, 18.556], [4.577, 0.086, 25.529], [5.993, 5.269, 21.947], [8.076, 0.086, 25.531], [4.576, 5.336, 25.531], [6.325, 4.189, 25.955], [2.907, 7.986, 22.199], [1.262, 8.642, 21.224], [6.584, 1.344, 19.945], [9.827, -1.062, 25.956], [1.078, 0.087, 25.529], [5.212, 7.741, 19.956], [8.378, 6.388, 20.746], [5.997, -0.735, 19.775], [6.325, 2.752, 24.431], [8.201, 6.262, 14.276], [9.828, 2.751, 24.43], [6.244, 7.879, 22.364], [6.373, 2.479, 22.4], [7.776, 4.348, 12.738], [7.868, 4.852, 22.002], [1.079, 3.865, 24.139], [6.305, 3.211, 19.072], [2.823, 6.629, 25.901], [8.076, 1.34, 23.947], [3.018, 3.945, 19.094], [9.234, 2.397, 12.174], [9.713, 7.225, 18.327], [7.253, -0.981, 16.143], [2.332, 6.322, 16.423], [4.803, 2.878, 14.668], [0.46, 0.249, 12.319], [1.993, 5.079, 17.691], [7.554, 5.166, 15.574], [3.401, 0.454, 17.308], [1.16, 5.24, 21.956], [4.497, 0.596, 15.902], [4.689, -0.141, 21.154], [8.473, 5.506, 17.052], [7.829, 8.502, 19.71], [2.863, 5.296, 22.504], [2.995, 2.019, 18.055], [5.813, 2.274, 17.299], [1.923, -0.453, 16.893], [4.672, 4.369, 18.086], [7.426, 3.316, 15.401], [9.753, 1.318, 20.248], [9.738, 1.915, 18.511], [8.223, 2.732, 18.095], [8.081, 6.779, 18.822], [5.964, 5.66, 16.0], [6.799, 7.44, 17.755], [6.014, 2.068, 15.533], [0.931, 8.862, 19.286], [4.5, 2.937, 20.172], [9.928, 0.421, 17.545], [1.015, 7.543, 16.245], [6.728, -0.452, 17.776]]}, "run_times": ["melt and quench of 2 cells with the learned potential PET-MAD, 64 runs (176 atoms): 2,266 to 5,828 s each on 4 vCPUs (AMD EPYC, Intel Xeon).", "r²SCAN relaxation, 126 runs (176 atoms): 113 to 816 s each on 16 vCPUs (AMD EPYC, Intel Xeon).", "HSE06 single point, 4 runs (176 atoms): 574 to 992 s each on 16 vCPUs (AMD EPYC, Intel Xeon).", "r²SCAN relaxation (176 atoms): 554 s on 16 vCPUs (AMD EPYC)."]}